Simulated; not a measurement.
{"formula": "YNiHf2N4", "space_group": "Cmcm", "property": "band gap", "method": {"name": "HSE06, without phonons or spin–orbit coupling", "program": "dft", "known_error": "In our tests on 44 magnetic insulators of 3d metals, HSE06 missed the measured gap, mostly an edge of absorption, by 0.7 eV on average, and was usually too wide."}, "notes": ["HSE06's band edges were sought on its k-mesh, at points where the ground state's bands lie at or near their edges, and where its own levels pointed to a narrower gap. So a place that symmetry doesn't fix is usually taken from those bands, and is only rough.", "HSE06 can open a false gap in a magnetic chalcogenide, pnictide or intermetallic compound of V, Cr, Fe, Co or Ni that is really a metal, or make a real gap far too wide: in one of our tests three times the measured one.", "Coordinates of k are in the reciprocal axes of the conventional cell.", "The remaining notes are on the crystal's structure and ground state.", "r²SCAN can give a metal moments that are too large, or that the real one lacks, and can choose the wrong order."], "caution": "The crystal's structure or ground state is in some doubt; see the notes after the results.", "values": {"band_gap_eV": 0.5, "gap_type": "indirect", "valence_top_at": "Γ", "conduction_bottom_at": "zone-boundary point k = (0, 1, 0.5)", "least_direct_gap_eV": 0.68, "least_direct_gap_at": "near k = (0, 0.56, 0)", "sizes_of_the_largest_moments_within_atomic_spheres_μB": {"Ni": 0.87}}, "structure": {"cell": {"a": 3.199, "b": 10.774, "c": 10.994}, "sites": [["Y", "4c", 0, 0.1095, 0.25], ["Ni", "4c", 0, 0.8464, 0.25], ["Hf", "8f", 0, 0.3678, 0.0567], ["N", "4a", 0, 0, 0], ["N", "4c", 0, 0.4521, 0.25], ["N", "8f", 0, 0.2685, 0.6125]], "relaxed_in": "r²SCAN", "starting_structure": "a calculated one from the Alexandria database"}, "ground_state": {"method": "r²SCAN", "program": "dft", "energy_above_hull_meV_per_atom": 54, "band_gap_eV": 0.0, "band_gap_with_spin_orbit_eV": 0.0, "magnetic_order": "antiferromagnetic", "kind_of_order_is_decided_in_this_method": false}, "notes_on_the_results": {"notes": ["The remaining notes are on the crystal's structure and ground state.", "The magnetic order is undecided, since the lowest states are too close to rank with confidence."]}, "run_times": {"this_property": ["HSE06 single point with band energies, 6 runs (16 atoms, 96 k-points, spin-polarised): from 1.9 min (bands at 1 k-point) to 2.8 min (bands at 5 k-points) on 16 vCPUs (AMD EPYC), summing to 14 min.", "PBEsol+U single point, 4 runs (16 atoms, 12 k-points, spin-polarised): 10 to 14 s each on 4 vCPUs (AMD EPYC), summing to 45 s.", "PBEsol+U search for the lowest filling of the orbitals (16 atoms, 12 k-points, spin-polarised, light settings): 2.1 min on 4 vCPUs (AMD EPYC).", "Together these used 4.0 vCPU-hours."]}}